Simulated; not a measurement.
{"formula": "CaMoO4", "space_group": "I4_1/a", "property": "the electronic and static permittivities, Born charges and optical vibrations at Γ", "method": {"name": "the dielectric response, starting from the crystal as relaxed in PBEsol", "program": "our DFT code", "run_in": "PBEsol", "as_run": ["Our DFT code calculated the response to a field and the vibrations at Γ by perturbation theory in PBEsol, for the relaxed crystal."], "by_quantity": ["birefringence: PBEsol, of the electrons alone, at long wavelengths; in size", "refractive index: PBEsol, of the electrons alone, at long wavelengths"], "in_general": "Perturbation theory gives the electronic permittivity and, except in most magnets, the Born charges. Where it can't take the ground state's functional, another stands in. Harmonic vibrations give the ions' part. Against measurements, r²SCAN's electronic permittivity was typically 5% off (HSE06's 2%), at worst 31% high or 66% low, and the top frequency 3%. Across 120 crystals, r²SCAN's static permittivity was typically 4% off below 20, and 21% above. Our DFT code gives the electrons' response and force constants. A repeat uses VASP. Our own scripts take slopes where runs give only forces or Berry phases, impose symmetry and sum rules, find the modes, and apply Gonze and Lee's formulas."}, "notes": ["Our DFT code calculated the response to a field and the vibrations at Γ by perturbation theory in PBEsol, for the relaxed crystal."], "values": {"electronic_permittivity": 4.08, "static_permittivity": 11.9, "refractive_index": 2.019, "birefringence": 0.012, "lowest_optical_vibration_at_Γ_in_cm⁻¹": 105, "highest_vibration_at_Γ_without_the_longitudinal_shift_in_cm⁻¹": 879, "highest_vibration_at_Γ_with_the_longitudinal_shift_in_cm⁻¹": 900}, "structure": {"origin_choice": 2, "cell": {"a": 5.205, "c": 11.307}, "sites": [["Ca", "4a", 0, 0.25, 0.125], ["Mo", "4b", 0, 0.25, 0.625], ["O", "16f", 0.1519, 0.0069, 0.7106]], "relaxed_in": "PBEsol", "starting_structure": "a measured one from the Crystallography Open Database"}, "notes_on_the_results": {"notes": ["Electronic permittivity ε∞, with the ions held: 4.06 in the plane of a and b and 4.11 along c, with a mean of 4.08. Well below the gap and above the vibrations, the mean gives a refractive index of 2.019, and the birefringence is 0.012, with the higher index for a field along c.", "Born charges in e, as means over directions: Ca +2.93, Mo +4.51, O −1.86 (principal values −3.32, −1.21 and −1.05).", "Static permittivity, with the ions free and the cell held: 12.8 in the plane of a and b and 10.3 along c, with a mean of 11.9. Of the 7.87 that the ions add to the mean, 3.44 comes from the vibration at 197 cm⁻¹ (kinetic energy 77% Ca and 15% Mo), 1.23 from that at 237 cm⁻¹ (80% O and 15% Ca) and 1.04 from that at 143 cm⁻¹ (96% O). The polar vibrations' mean frequency, weighted by what each adds and taken over inverse squares, is 209 cm⁻¹.", "Optical vibrations at Γ, without the longitudinal shift, run from 105 to 879 cm⁻¹, and number 33. The lowest one's kinetic energy is 73% Mo and 24% O, and the highest one's 100% O. With the field that a long polar wave brings, the highest frequency in any direction is 900 cm⁻¹, and that vibration's kinetic energy is 79% O and 21% Mo."]}, "run_times": {"this_calculation": ["Our DFT code, PBEsol DFPT Γ-point phonons, permittivity and Born charges with their ground state (12 atoms, 75 k-points): 1.9 min on 16 vCPUs (Intel Xeon)."]}}